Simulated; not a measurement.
{"formula": "ZnV3O7", "space_group": "Pnma", "property": "magnetic ground state among collinear orders", "method": {"name": "r²SCAN+U (U = 1 eV on V)", "program": "dft", "known_error": "On oxides and halides with a U in our tests, it told rightly whether a magnet has a net moment or is an antiferromagnet in 158 of 184, missed measured ordered moments by 0.3 μB on average, and gave an order to 10 of 11 that really have none. Its competing phases and elements may have used one too. Put on one zero, their energies agreed within 0.13 meV per atom in nine of ten, but about one magnetic run in fifty ended in another state."}, "notes": ["The moments are spins alone, and a site's is that within a sphere whose radius is about 0.4 of its atom's shortest bond.", "A label such as V1 counts that element's sites, in the structure's order.", "A U can give moments to a compound with one d electron that really has none, as it does the metal SrVO₃, and VO₂, whose ions really pair."], "caution": "Some of these results are doubtful; see the notes after them.", "values": {"magnetic_order": "ferromagnetic", "kind_of_order_is_decided_in_this_method": true, "net_moment_μB_per_formula_unit": 3.0, "magnetisation_T": 0.26, "site_moments_μB": {"V1": 0.71, "V2": 0.73, "O1": -0.08, "O2": -0.08}, "list_of_orders": [{"order": "parallel spins", "energy_meV_per_magnetic_atom": 0}, {"order": "spins opposed in none of the V1–V2 pairs at 2.98 Å, all of the V2–V2 pairs at 4.50 Å and all of the V1–V2 pairs at 4.92 Å", "energy_meV_per_magnetic_atom": 0.8}, {"order": "spins opposed in 1/4 of the V1–V2 pairs at 2.98 Å, half of the V2–V2 pairs at 4.50 Å and 1/4 of the V1–V2 pairs at 4.92 Å", "energy_meV_per_magnetic_atom": 1.2}, {"order": "spins opposed in all of the V1–V2 pairs at 2.98 Å, all of the V2–V2 pairs at 4.50 Å and none of the V1–V2 pairs at 4.92 Å", "energy_meV_per_magnetic_atom": 5.4}]}, "structure": {"cell": {"a": 9.985, "b": 10.087, "c": 5.322}, "sites": [["Zn", "4c", 0.0611, 0.25, 0.1165], ["V", "4c", 0.2818, 0.25, 0.7246], ["V", "8d", 0.1851, 0.5295, 0.7338], ["O", "4c", 0.4451, 0.25, 0.707], ["O", "8d", 0.0353, 0.5954, 0.7374], ["O", "8d", 0.2094, 0.1211, 0.9714], ["O", "8d", 0.219, 0.1145, 0.5016]], "relaxed_in": "r²SCAN+U (U = 1 eV on V)", "starting_structure": "a calculated one from the Alexandria database"}, "ground_state": {"method": "r²SCAN+U", "program": "dft", "energy_above_hull_meV_per_atom": 40}, "notes_on_the_results": {"notes": ["By their coarse meshes of k-points, the list's energies can be several meV off.", "This is the lowest state found from 58 collinear starts. The list's distances and energies, per V, are from rougher runs with fewer k-points, on the structure relaxed from parallel spins. With the full k-points, and relaxed only where that promised a gain, the best other state lies 0.8 meV per V higher. The list leaves out further states, from +1.4 up.", "The electrons with a U may settle in several states, and this is the lowest that a search found in this cell."]}}